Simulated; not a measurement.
{"formula": "Ge2SiAs3", "space_group": "C2/m", "property": "point defect", "of": {"defect": "N on As's site", "site": ["As", "4i", 0.3406, 0, 0.3256]}, "method": {"name": "r²SCAN+rVV10 supercell at one k-point, searched from several starting structures in PBEsol, corrected for its size, and set against HSE06's band edges", "program": "VASP 6.6.1, with our DFT code for the band edges and the permittivity, and pydefect 0.10.1 for the correction"}, "notes": ["Charges from +2 to −2 were calculated, in a supercell of 48 atoms whose images lie 9.8 Å apart. There, at one mean-value k-point, away from Γ, VASP relaxed 18 defect structures with PBEsol, and then, with r²SCAN+rVV10, the best at each charge that the defect held. A relaxation stops, often at its first step in the second functional, once it is predicted to gain under 4 meV more in the first or 8 meV in the second, and that gain is counted. One that runs out of steps may have up to 50 meV left. The size correction (after Kumagai and Oba) uses a static permittivity of 10.0 to 13.4 by axis. Of three sites it is on the one that is lowest at a charge of 0, by 0.01 and 0.68 eV in PBEsol. Its other charges were started only there, and on another site its levels may differ.", "N₂ is taken as no richer than at 1000 K and 1 bar, and all else is at 0 K.", "An electron that might trap itself beside it wasn't sought. Only the nearest neighbours are listed, so longer bonds may be left out."], "caution": "Some of these results are doubtful; see the notes after them.", "values": {"host_band_gap_eV": 1.1, "stable_charges": [0], "transition_levels": [], "formation_energy_with_fermi_level_at_valence_band_top_eV": {"0": 2.42}, "formation_energy_with_fermi_level_in_mid_gap_eV": 2.42, "growth_for_these_energies": {"favours_the_defect": "most", "chemical_potentials_from_elements_at_0_K_eV": {"N": -2.26, "As": -0.11}, "in_equilibrium_with": ["elemental Ge", "solid GeAs from the Materials Project", "solid GeSi₂As₃ from OQMD", "solid Si₃N₄ from the Materials Project"]}}, "structure": {"cell": {"a": 16.115, "b": 3.741, "c": 9.607, "beta": 104.11}, "sites": [["Ge", "4i", 0.0685, 0, 0.0895], ["Ge", "4i", 0.2598, 0, 0.7049], ["Si", "4i", 0.371, 0, 0.5799], ["As", "4i", 0.0385, 0, 0.3313], ["As", "4i", 0.3406, 0, 0.3256], ["As", "4i", 0.3428, 0, 0.9547]], "relaxed_in": "r²SCAN+rVV10", "starting_structure": "a calculated one, made by putting other elements into a structure from the Materials Project or the Crystallography Open Database and relaxing it with the learned potential PET-OMat"}, "ground_state": {"method": "r²SCAN+rVV10", "program": "our DFT code", "energy_above_hull_meV_per_atom": 4, "magnetic_order": "none"}, "notes_on_the_results": {"notes": ["Aligned by the mean electrostatic potential, HSE06's valence-band top lies 0.11 eV below r²SCAN+rVV10's, and its conduction-band bottom 0.22 eV above r²SCAN+rVV10's, whose gap is 0.77 eV with the supercell's settings. Unless it is said below, a deep level stays put while those edges move, so its depth changes by that edge's shift.", "The defect is neutral at every Fermi level, with no level in the gap.", "At a charge of 0, it has 1 Si at 1.76 Å and 2 Ge at 1.95 Å, where As had 1 Si at 2.37 Å and 2 Ge at 2.44 Å, and lies 1.0 Å off the site.", "These energies put the crystal 4 meV per atom above its competing phases of other formulas, which is within the functional's error, so it is taken as level with them, which narrows the chemical potentials' range or fixes them.", "With the Fermi level at the valence-band top, the formation energy is 6.52 eV at a charge of −2. By these runs that charge is never stable, and in a larger cell the defect may not keep it.", "The remaining notes are on the crystal's structure and ground state.", "At its size, the gap in r²SCAN+rVV10 is typically 20 to 40% too narrow, by our tests, and can be under half the real one."], "on_the_method": {"known_error": "This sort of defect wasn't checked systematically, but donors' levels deeper than 0.1 eV were 0.4 eV from measured ones on average, and anion vacancies' 0.6 eV; formation energies were 0.5 eV off for Schottky and Frenkel pairs, nearly all in halides, and a like calculation of neutral oxygen vacancies was 0.8 eV off."}}, "run_times": {"this_property": ["Our DFT code, r²SCAN single point, 2 runs (12 atoms): 9 s (36 k-points) and 20 s (144 k-points) on 4 vCPUs (AMD EPYC).", "Our DFT code, r²SCAN single point with band energies (12 atoms, 96 k-points, bands at 140 k-points): 13 s on 16 vCPUs (AMD EPYC).", "Our DFT code, r²SCAN single point with band energies, 2 runs (12 atoms, 96 k-points): 17 s (bands at 14 k-points) and 18 s (bands at 15 k-points) on 4 vCPUs (AMD EPYC).", "Our DFT code, HSE06 single point with band energies (12 atoms, 60 k-points, bands at 6 k-points): 4.5 min on 16 vCPUs (Intel Xeon).", "Our DFT code, r²SCAN single point with band energies (12 atoms, 81 k-points, bands at 4 k-points): 16 s on 4 vCPUs (Intel Xeon).", "Our DFT code, r²SCAN DFPT Γ-point phonons, permittivity and Born charges with their ground state (12 atoms, 96 k-points, 432-point k-mesh for the density and further k-points of its own for the field's response): 5.2 min on 16 vCPUs (Intel Xeon).", "pydefect, finite-size charge corrections, 14 runs: 2 s each on 4 vCPUs, summing to 28 s.", "Its runs, timed or not, include those on the perfect crystal, and any on an element, but not those behind its hull of competing phases."]}}